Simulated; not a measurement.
{"formula": "Zr3Ir2Au3", "space_group": "P-62m", "property": "Mössbauer parameters", "of": {"nucleus": "197Au"}, "method": {"name": "r²SCAN", "program": "dft", "known_error": "Those of linear gold(I) were 11 to 38% too small, and those of square-planar gold(III) up to 1.9 mm/s off, most of all where the measured one is near zero."}, "notes": ["Spin–orbit coupling is left out, which can move the gradients at and beside Ir and Au. In our tests it moved some heavy elements' by next to nothing, and Bi's in Bi₂Se₃ by over half.", "The line was fitted to shifts from −1.47 to +2.45 mm/s, so one outside that range may be further off."], "structure": {"cell": {"a": 7.305, "c": 3.225}, "sites": [["Zr", "3f", 0.4088, 0, 0], ["Ir", "2d", "1/3", "2/3", 0.5], ["Au", "3g", 0.7721, 0, 0.5]], "relaxed_in": "r²SCAN", "starting_structure": "a guess, made by putting other elements into a known structure and scaling its cell"}, "values": {"sites": {"Au": {"isomer_shift_mm_per_s": null, "quadrupole_splitting_mm_per_s": 2.88, "Vzz_1e21_V_per_m2": 27.1, "asymmetry": 0.12, "Vzz_axis": "along c (towards a neighbouring Au)"}}}, "ground_state": {"method": "r²SCAN", "program": "dft", "energy_above_hull_meV_per_atom": 6, "magnetic_order": "none"}, "notes_on_the_results": {"notes": ["The parameters are for atoms at rest. Velocities are for the γ ray of 77.3 keV. The splitting has the sign of eQVzz, for the ground level's tabulated quadrupole moment Q of +547 mb (Stone, IAEA, INDC(NDS)-0833, 2021).", "At Au the isomer shift comes out as +3.48 mm/s.", "By Löwdin's projections in the DFT code, Au's d orbitals hold 9.62 electrons, and dxy + dx²−y² − (dxz + dyz)/2 − dz² is −0.05, with z along the axis of Vzz. These counts move charge from anions to cations, so they compare only between sites with like neighbours, and to about 0.03 electron. A positive imbalance makes Vzz more positive, but uneven p orbitals, which aren't counted, often outweigh it.", "The isomer shift is against a source in Pt, from the density at the nucleus by a straight line that is fitted to the measured shifts of 12 sites. It misses those by nearly a fifth of their range, so the shift isn't given as a value."]}, "run_times": {"this_property": ["r²SCAN single point with electric field gradients (8 atoms, 3,025 k-points): 2.1 min on 4 vCPUs (Intel Xeon).", "r²SCAN single point with electric field gradients on a coarser k-mesh as a check (8 atoms, 1,620 k-points): 1.8 min on 4 vCPUs (Intel Xeon).", "r²SCAN single point (8 atoms, 735 k-points): 24 s on 4 vCPUs (AMD EPYC).", "Together these used 17 vCPU-minutes."]}}